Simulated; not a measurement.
{"formula": "GaSb", "space_group": "F-43m", "property": "point defect", "of": {"defect": "interstitial Fe"}, "method": {"name": "r²SCAN+rVV10 supercell at one k-point, searched from several starting structures in PBEsol, corrected for its size, and set against HSE06's band edges, with the energies of the states that are stable or nearly so from a larger supercell of 128 atoms", "program": "VASP 6.6.1, with our DFT code for the band edges and the permittivity, and pydefect 0.10.1 for the correction", "known_error": "Twenty-nine levels of Ti to Cu, nearly all in tetrahedral semiconductors, were 0.2 eV from measured ones on average, but both in gaps of over 3.5 eV were 0.8 too high; formation energies were 0.5 eV off for Schottky and Frenkel pairs, nearly all in halides, and a like calculation of neutral oxygen vacancies was 0.8 eV off; those tests had no larger supercell. This method failed a later check on impurities in Ge, which was that check's only host with a gap under 1 eV. It missed 7 of 21 measured levels, and we allowed at most a fifth. With each missed one put at a band edge, it was off by 24% of the gap on average, and a guess of mid-gap by 23%. That leaves out 9 more, which it hadn't settled or hadn't been run for."}, "notes": ["Charges from +4 to −4 were calculated, in a supercell of 54 atoms whose images lie 12.9 Å apart. There, at one mean-value k-point, away from Γ, VASP relaxed 51 defect structures with PBEsol, and then, with r²SCAN+rVV10, the best at each charge that the defect held. A relaxation stops, often at its first step in the second functional, once it is predicted to gain under 4 meV more in the first or 8 meV in the second, and that gain is counted. One that runs out of steps may have up to 50 meV left. The size correction (after Kumagai and Oba) uses a static permittivity of 16.2. Across a direct gap of only 0.52 eV that permittivity may be too large, and so the correction too small.", "The remaining notes are on the crystal's structure and ground state.", "Without spin–orbit coupling, a narrow gap in r²SCAN+rVV10 of a compound of Sb, Te, Hg or Tl can be too wide as well as too narrow.", "With spin–orbit coupling a gap in r²SCAN+rVV10 is usually too narrow, so it needn't be nearer the real one than the gap without."], "caution": "Some of these results are doubtful; see the notes after them.", "values": {"host_band_gap_eV": 0.87, "stable_charges": [1, 0], "further_charges_may_be_stable": true, "transition_levels": [{"charges": "+1/0", "above_valence_band_eV": 0.64, "below_conduction_band_eV": 0.24}], "formation_energy_with_fermi_level_at_valence_band_top_eV": {"+3": 2.75, "+2": 2.14, "+1": 1.9, "0": 2.54, "-1": 4.08, "-2": 5.26}, "formation_energy_with_fermi_level_in_mid_gap_eV": 2.34, "growth_for_these_energies": {"favours_the_defect": "most", "chemical_potentials_from_elements_at_0_K_eV": {"Fe": -0.05}, "in_equilibrium_with": ["elemental Sb", "solid Fe₃Ga from the Materials Project"]}, "unpaired_electrons": {"+1": 3, "0": 2}, "capture_of_a_carrier": {"charge_before": 0, "captures": "hole", "zero_phonon_line_eV": 0.63, "relaxation_energy_eV": 0.13, "mean_phonon_energy_meV": 20, "huang_rhys_factor": 6.5, "classical_barrier_to_nonradiative_capture_eV": 0.5, "emission_peak_if_radiative_eV": 0.51, "emission_width_at_300_K_eV": 0.2}}, "structure": {"cell": {"a": 6.104}, "sites": [["Ga", "4a", 0, 0, 0], ["Sb", "4c", 0.25, 0.25, 0.25]], "relaxed_in": "r²SCAN+rVV10", "starting_structure": "a calculated one from the Materials Project"}, "ground_state": {"method": "r²SCAN+rVV10", "program": "our DFT code", "energy_above_hull_meV_per_atom": 0, "magnetic_order": "none"}, "notes_on_the_results": {"notes": ["Aligned by the mean electrostatic potential, HSE06's valence-band top lies 0.14 eV below r²SCAN+rVV10's, and its conduction-band bottom 0.23 eV above r²SCAN+rVV10's, whose gap is 0.50 eV with the supercell's settings. These values leave out spin–orbit coupling, which narrows the ground state's gap by 0.22 eV. Unless it is said below, a deep level stays put while those edges move, so its depth changes by that edge's shift.", "With r²SCAN+rVV10, VASP also relaxed the states that are stable or nearly so in a larger supercell, of 128 atoms whose images lie 17.3 Å apart, and corrected them likewise. That changed their energies by −0.05 eV at +2, +0.01 eV at +1 and 0.00 eV at 0. The results include those changes, while the structures, the relaxation that follows a capture and any other state's energy are the first cell's. Counting from the valence-band top, the first cell alone gave (+1/0) at 0.65 eV.", "At a charge of +1, with three unpaired electrons and 95% of the atoms' spin on one Fe, it has 4 Ga at 2.62 to 2.73 Å and 5 Sb at 2.85 to 3.15 Å. At a charge of 0, with two unpaired electrons and 92% of the atoms' spin on one Fe, it has 4 Ga at 2.56 to 2.68 Å and 6 Sb at 3.04 to 3.09 Å.", "From its element at 0 K, whatever else that would form, it costs 0.05 eV less.", "At a charge of 0 the defect can capture a hole from the valence-band top, which frees 0.63 eV. The atoms then move, by 2.9 amu^½ Å in mass-weighted distance, and give 0.13 eV to phonons, so the emission peaks at 0.51 eV. Of that relaxation, 0.03 eV is the correction for the cell's size, mostly for the ions' polarisation beyond it. The motion and its forces are only those within the cell. By the forces that set off that motion, the phonons' mean energy is 20 meV, and so the Huang–Rhys factor is 6.5. That makes the band 0.12 eV wide at half its height in the cold, and 0.20 eV at 300 K. The two states' parabolas cross 0.50 eV up, which is the classical barrier to capture without light. Any error in HSE06's gap passes into these energies. Stiff modes rule the phonons' mean energy, so the Huang–Rhys factor is a lower bound. This isn't the light of a transition within Fe's own d or f shells, which wasn't calculated. In our tests in GaN, this method's emission peaks were 0.15 to 0.9 eV too low.", "At a charge of −4 at least one starting structure didn't settle, or rearranged the whole cell, and is left out. Where Fe has a partly filled d or f shell, its levels are less sure, since r²SCAN misplaces such a shell. At a charge of +3 a state with three unpaired electrons lay lowest in PBEsol, but had some of its charge in a band. So the one that was kept, with five unpaired electrons, may be an excited state, and that charge more stable than it seems.", "With the Fermi level at the valence-band top, the formation energy is 4.93 eV at a charge of +4, 7.11 eV at −3 and 8.80 eV at −4. By these runs those charges are never stable, and in a larger cell the defect may not keep them.", "At a charge of +3 and +2, where it isn't stable, the last carriers may be the band's own, which only so small a cell holds near the defect. Only its likeliest places were calculated, so a lower one may have been missed. Only the nearest neighbours are listed, so longer bonds may be left out.", "The functionals r²SCAN+rVV10, HSE06 and DD-RSH-CAM agree that this defect can turn positive (a donor level), but not on its charges: in r²SCAN+rVV10 and HSE06 it is stable at a charge of +1 and 0; in DD-RSH-CAM at +2, +1 and 0. A level counts here however deep it is, and needn't dope the crystal. Further charges may be stable in each. No level has a value in two of them. These results aren't independent: each hybrid starts from r²SCAN+rVV10's structures and spins and tries no other charge, and r²SCAN+rVV10 takes HSE06's band edges."]}, "run_times": {"this_property": ["Our DFT code, r²SCAN single point, 2 runs (2 atoms): 3 s (6×6×6 k-mesh) and 4 s (9×9×9 k-mesh) on 4 vCPUs (AMD EPYC).", "Our DFT code, r²SCAN single point with band energies, 3 runs (2 atoms, 7×7×7 k-mesh): from 3 s (bands at 9 k-points) to 5 s (bands at 83 k-points) on 4 vCPUs (AMD EPYC), summing to 12 s.", "Our DFT code, HSE06 single point with band energies (2 atoms, 7×7×7 k-mesh, bands at 3 k-points): 19 s on 16 vCPUs (AMD EPYC).", "Our DFT code, r²SCAN DFPT Γ-point phonons, permittivity and Born charges with their ground state (2 atoms, 9×9×9 k-mesh, further k-points of its own for the field's response): 13 s on 4 vCPUs (AMD EPYC).", "pydefect, finite-size charge corrections, 62 runs: 1 to 4 s each on 4 vCPUs, summing to 2.6 min.", "Its runs, timed or not, include those on the perfect crystal, and any on an element, but not those behind its hull of competing phases."]}}